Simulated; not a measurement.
{"formula": "CuAuF5", "space_group": "C2/c", "property": "phonon spectrum", "method": {"name": "harmonic phonons by finite displacements in r²SCAN+rVV10", "program": "The DFT code for the forces and phonopy 4.13 for the interpolation, with our own scripts for the force constants and sums", "known_error": "In our tests of r²SCAN on magnetic insulators, mostly with a U, the highest optical frequency at Γ, without any longitudinal shift, was typically 1% from the measured one and at worst 35% (17 crystals), and the entropy, which lacks the spins' part, up to 22% too low (4)."}, "notes": ["The force constants are from frozen waves at 6 distinct wavevectors, on a superlattice that is at least 10 Å across.", "The LO–TO splitting is from Born charges and ε∞ found by perturbation theory with PBEsol+U, on the crystal as relaxed in PBEsol+U, with a U of 7 eV on Cu, so the longitudinal modes and the highest frequency are less sure than the rest.", "The optical frequencies at Γ are without the shift of the longitudinal modes.", "The sums over the modes are given whether or not the crystal survives to each temperature, and leave out anharmonicity, thermal expansion and the spins' part.", "An instability between the calculated wavevectors could be missed, as could a weak one to a uniform strain.", "The Debye temperature is that of a Debye spectrum with the same mean frequency, and can lie far from the usual one, which rests on the sound waves.", "The dispersion's lines are in the reciprocal axes of the conventional cell, and run from Γ up to the wave that doubles the primitive cell. A point with * is interpolated, which is least sure for the lowest branches, and can make a real mode imaginary. At ζ = 0 the longitudinal modes have their shift for that direction.", "Wavevectors q are in the reciprocal axes of the conventional cell.", "The values leave out spin–orbit coupling.", "The remaining notes are on the crystal's structure and ground state.", "Without a U, the gap in r²SCAN+rVV10 of a compound with moments on an open d shell can be several times too narrow.", "r²SCAN+rVV10 can choose the wrong magnetic order, or give one to a crystal that really has none."], "caution": "Some of these results are doubtful; see the notes after them.", "structure": {"cell": {"a": 6.712, "b": 7.889, "c": 6.887, "beta": 92.76}, "sites": [["Cu", "4a", 0, 0, 0], ["Au", "4e", 0, 0.3803, 0.25], ["F", "4e", 0, 0.9003, 0.25], ["F", "8f", 0.127, 0.1934, 0.3938], ["F", "8f", 0.152, 0.448, 0.8937]], "relaxed_in": "r²SCAN+rVV10", "starting_structure": "a calculated one from the Alexandria database"}, "values": {"has_imaginary_modes": false, "highest_frequency_cm-1": 634, "optical_frequencies_at_gamma_cm-1": [56, 68, 76, 102, 105, 109, 123, 131, 141, 170, 173, 179, 184, 200, 202, 214, 216, 227, 235, 249, 254, 263, 278, 299, 376, 395, 398, 416, 430, 456, 505, 518, 528, 536, 553, 565, 569, 577, 593], "highest_longitudinal_frequency_at_gamma_cm-1": 634, "frequencies_at_zone_boundary_cm-1": {"q = (1/2, 1/2, 1/2)": [25, 42, 46, 53, 59, 75, 93, 99, 113, 132, 133, 145, 149, 158, 178, 180, 188, 204, 221, 222, 226, 238, 255, 265, 271, 286, 318, 344, 364, 401, 412, 461, 485, 494, 523, 531, 548, 553, 567, 571, 591, 593], "q = (1, 0, 0)": [29, 32, 46, 54, 58, 75, 76, 81, 85, 113, 127, 143, 158, 170, 170, 179, 189, 211, 216, 219, 230, 234, 255, 276, 277, 306, 307, 312, 353, 412, 447, 448, 466, 505, 528, 529, 536, 563, 569, 575, 579, 598], "q = (1/2, 1/2, 0)": [33, 43, 44, 57, 60, 70, 72, 101, 110, 120, 135, 136, 151, 168, 176, 195, 198, 200, 216, 217, 231, 233, 257, 260, 273, 297, 299, 327, 397, 408, 417, 453, 461, 505, 525, 526, 540, 553, 574, 579, 585, 591], "q = (0, 0, 1/2)": [38, 38, 47, 47, 77, 77, 89, 89, 134, 134, 147, 147, 153, 153, 176, 176, 213, 213, 223, 223, 232, 232, 249, 249, 259, 259, 339, 339, 396, 396, 419, 419, 497, 497, 524, 524, 545, 545, 574, 574, 603, 603], "q = (1, 0, 1/2)": [44, 44, 60, 60, 73, 73, 81, 81, 122, 122, 135, 135, 150, 150, 156, 156, 199, 199, 223, 223, 235, 235, 267, 267, 292, 292, 312, 312, 366, 366, 458, 458, 487, 487, 528, 528, 548, 548, 575, 575, 590, 590]}, "dispersion_cm-1": {"(ζ, 0, 0)": {"ζ = 0": [0, 0, 0, 56, 76, 83, 105, 106, 109, 123, 133, 141, 173, 179, 184, 199, 200, 202, 214, 216, 229, 235, 250, 254, 263, 278, 299, 376, 398, 403, 416, 430, 456, 505, 518, 536, 539, 553, 565, 577, 581, 593], "ζ = 1/2*": [25, 38, 41, 50, 74, 75, 83, 85, 109, 122, 138, 149, 158, 162, 170, 188, 203, 204, 211, 227, 230, 236, 253, 262, 270, 285, 304, 338, 378, 411, 437, 443, 459, 505, 522, 531, 536, 558, 576, 577, 581, 583], "ζ = 1": [29, 32, 46, 54, 58, 75, 76, 81, 85, 113, 127, 143, 158, 170, 170, 179, 189, 211, 216, 219, 230, 234, 255, 276, 277, 306, 307, 312, 353, 412, 447, 448, 466, 505, 528, 529, 536, 563, 569, 575, 579, 598]}, "(0, ζ, 0)": {"ζ = 0": [0, 0, 0, 56, 68, 76, 102, 105, 109, 123, 131, 142, 170, 174, 179, 184, 200, 202, 214, 217, 227, 236, 249, 254, 263, 278, 299, 376, 395, 410, 419, 430, 456, 505, 518, 528, 536, 556, 565, 569, 593, 634], "ζ = 1/2*": [16, 31, 39, 55, 68, 68, 77, 100, 103, 111, 133, 160, 163, 171, 173, 176, 180, 204, 210, 224, 225, 242, 258, 261, 273, 285, 308, 336, 379, 416, 426, 454, 455, 505, 515, 537, 539, 556, 569, 571, 585, 617], "ζ = 1": [29, 32, 46, 54, 58, 75, 76, 81, 85, 113, 127, 143, 158, 170, 170, 179, 189, 211, 216, 219, 230, 234, 255, 276, 277, 306, 307, 312, 353, 412, 447, 448, 466, 505, 528, 529, 536, 563, 569, 575, 579, 598]}, "(0, 0, ζ)": {"ζ = 0": [0, 0, 0, 56, 73, 76, 102, 105, 109, 123, 133, 141, 171, 173, 179, 184, 200, 202, 214, 216, 235, 235, 249, 254, 263, 278, 299, 376, 396, 398, 416, 430, 456, 518, 522, 536, 540, 553, 565, 577, 593, 614], "ζ = 1/4*": [19, 24, 46, 56, 60, 81, 94, 101, 113, 133, 140, 143, 162, 165, 176, 182, 208, 210, 217, 218, 232, 234, 244, 257, 261, 269, 311, 367, 396, 396, 414, 427, 472, 517, 520, 531, 539, 551, 570, 576, 596, 611], "ζ = 1/2": [38, 38, 47, 47, 77, 77, 89, 89, 134, 134, 147, 147, 153, 153, 176, 176, 213, 213, 223, 223, 232, 232, 249, 249, 259, 259, 339, 339, 396, 396, 419, 419, 497, 497, 524, 524, 545, 545, 574, 574, 603, 603]}}, "density_of_states": {"bin_width_cm-1": 40, "percent_of_modes": [4, 11, 7, 9, 9, 11, 8, 4, 3, 4, 3, 4, 3, 9, 9, 1]}, "mean_frequency_cm-1": 281, "mean_frequency_by_element_cm-1": {"Cu": 204, "Au": 141, "F": 324}, "debye_temperature_of_the_mean_frequency_K": 539, "widest_gap_cm-1": 0, "zero_point_energy_meV_per_atom": 52.3, "vibrational_free_energy_meV_per_atom": {"50 K": 52, "100 K": 48, "200 K": 34, "298 K": 10, "600 K": -99, "1000 K": -302}, "vibrational_entropy_J_per_K_mol_atoms": {"50 K": 3.6, "100 K": 9.1, "200 K": 18.9, "298 K": 26.5, "600 K": 42.2, "1000 K": 54.6}, "isochoric_heat_capacity_J_per_K_mol_atoms": {"50 K": 5.3, "100 K": 10.8, "200 K": 17.5, "298 K": 20.7, "600 K": 23.7, "1000 K": 24.5}, "isochoric_specific_heat_at_298_K_J_per_g_K": 0.408, "mean_on_site_force_constant_N_per_m": {"Cu": 229, "Au": 535, "F": 150}, "rms_displacement_along_one_axis_at_298_K_Å": {"Cu": 0.123, "Au": 0.119, "F": 0.147}, "rms_displacement_along_one_axis_at_0_K_Å": {"Cu": 0.047, "Au": 0.036, "F": 0.066}, "rms_displacement_by_axis_at_298_K_Å": {"Cu": {"a": 0.144, "b": 0.123, "c": 0.096}, "Au": {"a": 0.134, "b": 0.121, "c": 0.099}, "F": {"a": 0.162, "b": 0.14, "c": 0.137}}}, "ground_state": {"method": "r²SCAN+rVV10", "program": "dft", "energy_above_hull_meV_per_atom": 59, "magnetic_order": "antiferromagnetic"}, "notes_on_the_results": {"notes": ["The zone's boundary is listed only where a wave doubles the cell. The softest mode there has 63% of its kinetic energy on Au and 30% on F. F moves furthest.", "The spectrum has no gap wider than 6 cm⁻¹.", "The displacements are rough, since they rest on long waves that slide layers, chains or molecules past one another.", "The forces are those of its calculated antiferromagnetic order at 0 K.", "The remaining notes are on the crystal's structure and ground state.", "Another structure of this formula, a measured one (COD 1510115) in space group P-1, lies 56 meV per atom below the crystal."]}, "run_times": {"this_property": ["r²SCAN+rVV10 single point, 107 runs (spin-polarised): from 22 s (28 atoms, 64 k-points) to 4.1 min (56 atoms, 32 k-points) on 16 vCPUs, summing to 3.0 h.", "PBEsol+U single point, 2 runs (28 atoms, 36 k-points, spin-polarised): 23 to 40 s each on 4 vCPUs (Intel Xeon).", "PBEsol+U search for the lowest filling of the orbitals (28 atoms, 8 k-points, spin-polarised, light settings): 51 s on 4 vCPUs (Intel Xeon).", "PBEsol+U relaxation, 3 runs (28 atoms, spin-polarised): from 25 s (36 k-points, 2 steps) to 56 s (36 k-points, 11 steps) on 16 vCPUs (Intel Xeon), summing to 2.2 min.", "PBEsol+U single point with band energies, 2 runs (28 atoms, 96 k-points, spin-polarised): 27 s (bands at 14 k-points) and 44 s (bands at 72 k-points) on 16 vCPUs (Intel Xeon).", "PBEsol+U DFPT permittivity and Born charges with their ground state (28 atoms, 36 k-points, further k-points of its own for the field's response, spin-polarised): 65 s on 16 vCPUs (AMD EPYC).", "phonopy, phonon spectrum and thermal properties from given force constants (14 atoms): 8 s on 4 vCPUs (Intel Xeon).", "phonopy, phonon density of states from given force constants (14 atoms): 4 s on 4 vCPUs (Intel Xeon).", "phonopy, phonon dispersion from given force constants (14 atoms): 2 s on 4 vCPUs (Intel Xeon).", "Together these used 50 vCPU-hours."]}}